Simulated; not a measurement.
{"formula": "PtAuZn4", "space_group": "C2/m", "property": "optical response and colour of a metal", "method": {"name": "r²SCAN", "program": "dft", "known_error": "In our tests on 21 metals, its reflectance near 633 nm missed the measured one by 4 percentage points in the median, but by 19 to 28 in copper, TiN and AuAl₂, and in an earlier test by 38 in VN."}, "notes": ["The spectrum is that of independent particles, without local fields or spin–orbit coupling. The free electrons' damping isn't calculated, but taken as 0.1 eV. The transitions between bands are smeared by 0.1 eV, and their lifetimes, which would smooth peaks and dips, are left out.", "A reflectance is a flat surface's at normal incidence, and the colour is that of its mirror reflection in daylight. They and ε are means over polarisations. The film is free-standing and has that mean ε, and the sunlight is AM1.5G. The sphere is far smaller than the wavelength, and a value for a range is a mean over photon energy.", "The lowest plasmon is taken as the first energy at which ε₁ rises through zero with an ε₂ under 2, or under 5 if that zero is sharp. The strongest peak of energy loss can lie far higher. Over 8 eV ε₁ often grazes zero, so the plasmon can be many eV wide, and another zero could have counted. Its energy hasn't been tested against measurement."], "values": {"unscreened_plasma_energy_of_free_electrons_eV": 7.63, "least_unscreened_plasma_energy_over_polarisations_eV": 6.74, "polarisation_of_plasmon_and_onset": "in the direction in which the crystal conducts best", "lowest_plasmon_eV": 14.26, "interband_onset_eV": null, "reflectance_percent": {"450 nm": 54, "550 nm": 60, "633 nm": 72, "650 nm": 74}, "permittivity_at_633_nm": {"ε1": -13, "ε2": 11}, "interband_ε2": {"0.5 eV": 60, "0.75 eV": 35, "1 eV": 24, "1.25 eV": 24, "1.5 eV": 16, "2 eV": 10, "3 eV": 11, "5 eV": 7.2}, "plasmonic_quality_−ε1/ε2_at_633_nm": 1.2, "colour_CIELAB": {"L*": 83, "a*": 4, "b*": 7, "C*": 8}, "sunlight_absorbed_by_an_opaque_piece_percent": 26, "daylight_through_a_10_nm_film_percent": 33, "width_of_hyperbolic_range_eV": 0.0, "absorption_of_a_small_sphere_in_water_um2_per_um3": {"400 to 700 nm": 21, "700 to 1350 nm": 2.7}, "mean_interband_ε2_from_800_to_2500_nm": 29}, "structure": {"cell": {"a": 9.019, "b": 2.907, "c": 7.312, "beta": 113.86}, "sites": [["Pt", "2a", 0, 0, 0], ["Au", "2c", 0, 0, 0.5], ["Zn", "4i", 0.3321, 0, 0.6741], ["Zn", "4i", 0.3337, 0, 0.1591]], "relaxed_in": "r²SCAN", "starting_structure": "a calculated one from the Alexandria database"}, "ground_state": {"method": "r²SCAN", "program": "dft", "energy_above_hull_meV_per_atom": 55, "magnetic_order": "none"}, "notes_on_the_results": {"notes": ["The free electrons' plasma energy is 7.63 eV (8.3 at 11° from a, 7.8 at 35° from c and 6.7 along b). The plasmon is given for light polarised in the direction in which the crystal conducts best. With the transitions between bands, the lowest plasmon lies at 14.26 eV, where that polarisation's ε₁ rises through zero and ε₂, with the free electrons' part, is 1.5.", "For light polarised in the direction in which the crystal conducts best, the ε₂ of the transitions between bands is already over 1 at 0.3 eV, the lowest energy that is looked at, so no onset is given. A clear window, in which it stays under 1 just above the plasmon, is looked for only where the plasmon lies under 5 eV.", "At 633 nm, by axis, ε is −19 + 13i at 3° from c, −11 + 14i along b and −8.7 + 6.0i nearly perpendicular to the bc plane. Depending on the polarisation, the reflectance runs from 68 to 78%, a contrast of 11 points by the unrounded values.", "The absorption of a small sphere of it in water has no strong, clear peak between 0.5 and 5 eV, but rises to 77 μm² per μm³ by 5 eV. The sphere's plasmon needs ε₁ near −3.5 and a small ε₂."]}, "run_times": {"this_property": ["r²SCAN single point with independent-particle optics (6 atoms, 735 k-points, 77 bands, k·p interpolation between the k-points): 1.7 min on 4 vCPUs (AMD EPYC)."]}}